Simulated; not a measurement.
{"formula": "C12H11ClN4O", "space_group": "P-1", "property": "Bader charges", "method": {"name": "r²SCAN+rVV10, with Bader's analysis of the density", "program": "our DFT code", "known_error": "In our tests on over 100 crystals, our DFT code's and VASP's mean charges of an element differed by 0.01 e in the median, and by about 0.3 e at most, in perchlorates, where our DFT code's match a calculation with all the electrons."}, "notes": ["Sites are numbered by element in the order of the structure's list, and are given only where an element's atoms differ by 0.05 e or more.", "A Bader charge is not an oxidation state: in a salt it's usually smaller, and in an alloy it also counts how the atoms share the space.", "Our own script averages the atoms' charges, and gives any maximum of the density on a bond between two like atoms of a non-metal or metalloid to those atoms.", "The remaining notes are on the crystal's structure and ground state.", "In a crystal of molecules, the gap in r²SCAN+rVV10 was typically 35 to 45% narrower than by G₀W₀ in our tests."], "values": {"mean_charges_e": {"C": 0.4, "H": 0.17, "O": -1.2, "N": -1.3, "Cl": -0.23}, "charges_of_unlike_sites_e": {"C1": -0.06, "C2": -0.05, "C3": -0.04, "C4": -0.01, "C5": 1.7, "C6": -0.06, "C7": 0.38, "C8": 0.98, "C9": -0.05, "C10": 0.74, "C11": 0.02, "C12": 1.19, "H1": 0.51, "H2": 0.06, "H3": 0.45, "H4": 0.06, "H5": 0.52, "H6": 0.06, "H7": 0.04, "H8": 0.05, "H9": 0.05, "H10": 0.05, "H11": 0.05}, "mean_basin_volumes_Å3": {"C": 9.1, "H": 5.8, "O": 17.2, "N": 15.3, "Cl": 28.2}}, "structure": {"cell": {"a": 7.037, "b": 7.991, "c": 10.477, "alpha": 84.51, "beta": 82.93, "gamma": 78.88}, "sites": [["C", "2i", 0.0043, 0.1225, 0.1194], ["C", "2i", 0.0689, 0.2299, 0.018], ["C", "2i", 0.0641, 0.6646, 0.056], ["C", "2i", 0.1941, 0.8812, 0.8522], ["C", "2i", 0.2504, 0.3147, 0.4155], ["C", "2i", 0.262, 0.666, 0.0273], ["C", "2i", 0.263, 1.0008, 0.7437], ["C", "2i", 0.2712, 0.7898, 0.3759], ["C", "2i", 0.3266, 0.7743, 0.926], ["C", "2i", 0.3901, 0.3525, 0.591], ["C", "2i", 0.4364, 0.7562, 0.4482], ["C", "2i", 0.4388, 0.8276, 0.5696], ["H", "2i", 0.0258, 0.5633, 0.6075], ["H", "2i", 0.0136, 0.5817, 0.1356], ["H", "2i", 0.0861, 0.2967, 0.2732], ["H", "2i", 0.1078, 0.0367, 0.1754], ["H", "2i", 0.1631, 0.9557, 0.5673], ["H", "2i", 0.1578, 0.1202, 0.7388], ["H", "2i", 0.2236, 0.2299, -0.0053], ["H", "2i", 0.2896, 0.7239, 0.2862], ["H", "2i", 0.366, 0.5827, 0.0841], ["H", "2i", 0.4041, 0.0276, 0.7597], ["H", "2i", 0.4809, 0.776, 0.9027], ["O", "2i", 0.1154, 0.8844, 0.4068], ["N", "2i", 0.0934, 0.3576, 0.3519], ["N", "2i", 0.2364, 0.391, 0.5288], ["N", "2i", 0.2809, 0.9319, 0.6183], ["N", "2i", 0.4047, 0.2078, 0.3651], ["Cl", "2i", 0.3653, 0.4517, 0.7356]], "relaxed_in": "r²SCAN+rVV10", "starting_structure": "a measured one from the Crystallography Open Database"}, "ground_state": {"method": "r²SCAN+rVV10", "program": "our DFT code", "energy_above_hull_meV_per_atom": 227, "magnetic_order": "none"}, "notes_on_the_results": {"notes": ["The basins leave out 2% of the cell, where the density is under 0.001 electrons per bohr³."]}, "run_times": {"this_property": ["Our DFT code, r²SCAN+rVV10 single point with Bader charges (58 atoms, 72 k-points): 17 s on 16 vCPUs (AMD EPYC)."]}}